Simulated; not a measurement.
{"formula": "Ba2PtPuO6", "space_group": "C2/m", "property": "effective masses", "method": {"name": "r²SCAN without spin–orbit coupling or phonons, as the bare bands' conductivity masses, averaged over each edge's carriers at 300 K", "program": "The DFT code and BoltzTraP2 26.3.1", "known_error": "We have no test on magnets or on f bands, whose masses depend strongly on the functional."}, "notes": ["A carrier's mass is the harmonic mean over directions.", "The distance to the next band is the least at one k-point, among the states within 0.1 eV of the edge.", "A density-of-states mass is that of one band with both spins which would hold as many carriers.", "The moments are held in their order, which a real crystal may have lost at 300 K. Another order, even of nearly the same energy, can halve or double a heavy mass.", "Values are capped at 50 mₑ. A heavier mass is only rough, and the interpolation's noise can make it far too light.", "In reality an actinide's 5f bands are much changed by spin–orbit coupling and by correlation, which are left out, so the figures for any edge that is made of them are only a rough guide.", "Coordinates of k are in the reciprocal axes of the conventional cell.", "The remaining notes are on the crystal's structure and ground state.", "A partly filled 5f shell has several states in r²SCAN, and a calculation can end in one that is up to 0.1 eV per atom above the lowest, with another gap and another ranking of the magnetic orders.", "r²SCAN puts the filled 5f levels of plutonium too high and the empty ones too low, so the real gap may be much wider than r²SCAN's, as it was by 1.5 to 2 eV in our tests of three dioxides.", "The ground state's two gaps alone don't show whether spin–orbit coupling has inverted the bands.", "r²SCAN can choose the wrong magnetic order, or give one to a crystal that really has none."], "caution": "Some of these results are doubtful; see the notes after them.", "structure": {"cell": {"a": 11.304, "b": 5.76, "c": 5.433, "beta": 113.06}, "sites": [["Ba", "4i", 0.2328, 0, 0.7138], ["Pt", "2a", 0, 0, 0], ["Pu", "2d", 0, 0.5, 0.5], ["O", "4i", 0.3233, 0, 0.2455], ["O", "8j", 0.0626, 0.2393, 0.2908]], "relaxed_in": "r²SCAN", "starting_structure": "a calculated one from the Alexandria database"}, "values": {"electron_mass_mₑ": 2.1, "electron_masses_by_direction_mₑ": {"at 2° from c": 0.93, "along b": 3.3, "at 2° from the normal to the bc plane": 19}, "electron_density_of_states_mass_mₑ": 3.6, "effective_density_of_conduction_states_at_300_K_per_cm3": 1.7e+20, "conduction_bottom_at": "zone-boundary point k = (0.5, 0.5, −0.5)", "distance_to_the_next_conduction_band_of_its_spin_eV": 0.04, "distance_to_the_conduction_bottom_of_the_other_spin_eV": 1.08, "hole_mass_mₑ": 0.78, "hole_masses_by_direction_mₑ": {"along c": 0.4, "along b": 0.73, "normal to the bc plane": "over 50"}, "hole_density_of_states_mass_mₑ": 1.5, "effective_density_of_valence_states_at_300_K_per_cm3": 4.5e+19, "valence_top_at": "near k = (0, 0.52, 0.5)", "distance_to_the_next_valence_band_of_its_spin_eV": 0.52, "distance_to_the_valence_top_of_the_other_spin_eV": 0.24}, "ground_state": {"method": "r²SCAN", "program": "dft", "energy_above_hull_meV_per_atom": 24, "magnetic_order": "ferromagnetic", "kind_of_order_is_decided_in_this_method": false}, "notes_on_the_results": {"notes": ["The valence band comes within 0.02 eV of its top at the zone-boundary point k = (0.5, 0.5, −0.5) too.", "Holes, whose edge lies at a point near k = (0, 0.52, 0.5): 0.40 mₑ along c, 0.73 along b and 72 normal to the bc plane, with a harmonic mean of 0.78. Their band comes within 0.02 eV of that edge at the zone-boundary point k = (0.5, 0.5, −0.5), where the gap counts as direct. Their density-of-states mass, that of one band with both spins which would hold as many carriers as all their valleys do, is 1.48 mₑ. At the edge's own wavevector, the next band of its spin lies 0.67 eV lower. Among the states within 0.1 eV of the edge, that vertical distance falls to about 0.52 eV. The other spin's edge lies about 0.24 eV lower.", "HSE06 puts the conduction bottom at Γ, so the electrons' masses may differ from these.", "The gap of these bands, 0.30 eV, is well under HSE06's, 1.03, but HSE06 can overstate the gaps of such compounds, so either may be the nearer.", "The real crystal may be a metal, without these band edges.", "The remaining notes are on the crystal's structure and ground state.", "The crystal lies 24 meV per atom above another structure of this formula, one built by analogy with a form of Ba₂CePtO₆, in space group Fm-3m.", "The ground state's moments on plutonium are the spins alone, without the orbital moments that spin–orbit coupling brings. The real moments on plutonium, and their order, may be quite different, or they may vanish.", "The magnetic order is undecided, since the lowest states are too close to rank with confidence."]}, "run_times": {"this_property": ["r²SCAN single point with band energies, 6 runs (10 atoms, 256 k-points, spin-polarised): from 34 s (bands at 1 k-point) to 81 s (bands at 320 k-points) on 16 vCPUs (Intel Xeon), summing to 5.0 min.", "BoltzTraP2, band interpolation and Boltzmann transport (10 atoms, 5 bands, 631 irreducible k-points): 8 s on 4 vCPUs (AMD EPYC).", "Together these used 80 vCPU-minutes."]}}